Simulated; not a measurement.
{"formula": "BaSbAs", "space_group": "Amm2", "property": "band gap", "method": {"name": "HSE06, without phonons or spin–orbit coupling, but for the values that name the coupling", "program": "dft", "known_error": "In our tests HSE06 closed several narrow gaps, of up to 0.3 eV, and an optical one of 0.75 eV. A zero can also be false where the real crystal has a lower symmetry."}, "caution": "The crystal's structure or ground state is in some doubt; see the notes after the results.", "structure": {"cell": {"a": 4.474, "b": 19.541, "c": 4.405}, "sites": [["Ba", "4d", 0, 0.1479, 0], ["Sb", "2a", 0, 0, 0.4964], ["Sb", "2b", 0.5, 0, 0.068], ["As", "4e", 0.5, 0.2178, 0.5013]], "relaxed_in": "r²SCAN+rVV10", "starting_structure": "a calculated one from the Alexandria database"}, "values": {"band_gap_eV": 0.0, "band_gap_with_spin_orbit_eV": 0.0}, "ground_state": {"method": "r²SCAN+rVV10", "program": "dft", "energy_above_hull_meV_per_atom": 9, "band_gap_eV": 0.0, "band_gap_with_spin_orbit_eV": 0.0, "magnetic_order": "none"}, "notes_on_the_results": {"notes": ["When HSE06 is made self-consistent with spin–orbit coupling, there is still no gap.", "The remaining notes are on the crystal's structure and ground state.", "The crystal lies 9 meV per atom above another structure of this formula, one from Alexandria in space group P2_1/m."]}, "run_times": {"this_property": ["HSE06 single point with band energies (6 atoms, 72 k-points, bands at 8 k-points): 21 s on 16 vCPUs (AMD EPYC).", "r²SCAN+SOC single point with band energies (6 atoms, 160 k-points, with a search for the band edges over many further k-points): 21 s on 16 vCPUs (AMD EPYC).", "HSE06+SOC single point with band energies (6 atoms, 72 k-points, bands at 3 k-points): 3.5 min on 16 vCPUs (AMD EPYC).", "r²SCAN single point, 2 runs (6 atoms): 8 s (48 k-points) and 36 s (560 k-points) on 4 vCPUs (AMD EPYC).", "r²SCAN single point with band energies (6 atoms, 280 k-points, bands at 238 k-points): 14 s on 16 vCPUs (AMD EPYC).", "Together these used 73 vCPU-minutes."]}}